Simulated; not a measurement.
{"step": "CH3C(O)2CHC(CH3)O* → CH3C(CH)O* + CH3C(O)O*", "face": "Ru(0001)", "about": "Part of a network of reactions for the thermal atomic layer deposition of Ru on itself. The slab was cut from the crystal at rev-vdW-DF2's lattice (a = 2.711, c = 4.276 Å), and is 6.4 Å thick, with its lowest 50% of atoms held. In rev-vdW-DF2's tests of this slab with Cl, CO and an adatom, a finer k-mesh than the energies' moved an energy of adsorption by up to 0.01 eV (0.5%), a wider cell (where the site was the same) by 0.01 eV (0.6%), and more held layers by 0.07 eV (3.3%), where the percentages are of those energies' mean size.", "method": "Plane-wave PAW DFT in our DFT code. rev-vdW-DF2 made the structures and vibrations, from starts that learned potentials proposed, and r²SCAN+rVV10, optB88-vdW and RPBE are single points on those structures. optB88-vdW is close kin to rev-vdW-DF2, so their agreement shows little, and RPBE has no dispersion, so it binds large fragments too weakly. A star marks what is adsorbed. Each fragment is alone in its cell on a clean face, where a film that grows is crowded and rough. Energies are electronic, with no zero-point energy unless they say so. The slab is Ru64, with its lowest 32 atoms held, in a cell of 1.02 nm² by 25 Å, with a dipole correction. Its k-mesh is 2×2 shifted for structures and 3×3 shifted for energies, which are extrapolated from a Gaussian smearing of 0.2 eV. Each energy had a search for lower electronic states. rev-vdW-DF2's also tested for a magnet, and the other methods have spin only where it found one. Wavenumbers are with the slab held still, so by the reduced mass the stretch of a bond to one of its atoms is too low, by up to about half where that atom is much the lighter. Reactants and products are each at their lowest found, and apart, from runs that aren't among those timed here. Atoms count as bonded within 1.22 times the sum of their covalent radii plus 0.1 Å, and hollows of different stacking aren't told apart.", "search": "The learned potential PET-MAD began 18 scans and 40 guesses with the bonds half made, and refined the lowest, which it also tried at 24 other places. Another learned potential climbed from 32 copies of the lowest tops. DFT tried 1 of the lowest paths, and a lower one may exist. Moves between sites and conformers are taken to be faster than the step. One calculator jumped between all these structures, which is the likely cause of any warning on its trajectory's energy.", "known_errors": ["Against 15 barriers of small molecules on Ru, Rh, Ir and NiAl, derived from measurements (three are those of functionals that match molecular beams, one of them RPBE), the mean absolute error was 0.41 eV (46% of the mean size) in rev-vdW-DF2, 0.50 (55%) in r²SCAN+rVV10, 0.35 (39%) in optB88-vdW and 0.16 (18%) in RPBE. On average rev-vdW-DF2 put the 7 from the gas 0.56 eV (77%) too low, the 5 splittings on the surface 0.29 eV (31%) too low and the 3 recombinations 0.28 eV (22%) too high. In rev-vdW-DF2, 29 differences between them of over 0.2 eV (0.87 on average) were 58% off, and 86% had the right sign. So rev-vdW-DF2 missed our pass mark (0.2 eV and 25%, with differences under 50% off and 85% right in sign). RPBE met it. Trends between faces are barely tested. No measured case had a halogen, a precursor or a large ligand, or was on Mo or a silicide.", "A random 162 steps were searched again on PET-MAD alone, about three times as hard and from another seed. In rev-vdW-DF2 its top was over 0.1 eV lower (about 14% of a typical barrier) in 24, and that much higher in 11. Only 10 of the lower ones were converged saddles that lead to the products, and those were at most 0.5 eV lower.", "As a test of the program alone, VASP made r²SCAN+rVV10 single points on the same structures for 1099 steps of smaller fragments without spin. Its barriers differed from our DFT code's by a mean 0.004 eV (0.6% of their mean size), and by at most 0.03."], "outcome": "The top is a saddle that was converged on DFT's forces, with a negative curvature along its mode. DFT relaxations from its two sides gave the structures before and after it. Those could stop at 0.05 eV/Å, so either may be a shelf and no true minimum.", "top_above_the_reactants_eV": {"rev-vdW-DF2": 0.36, "r²SCAN+rVV10": 0.44, "optB88-vdW": 0.28, "RPBE": 0.08, "range": "0.36 eV, 124% of their mean size (0.16 eV without RPBE)"}, "reaction_energy_eV": {"rev-vdW-DF2": -1.09, "r²SCAN+rVV10": -1.09, "optB88-vdW": -1.13, "RPBE": -1.66, "range": "0.57 eV, 46% of their mean size (0.04 eV without RPBE)", "signs": "agree"}, "rates": {"about": "By transition-state theory, at kT/h over the highest in free energy of the top and the two sides, with no tunnelling, diffusion or count of equivalent paths. Where two fragments meet, a constant is per site, and is to be multiplied by both coverages. The adsorbate's atoms vibrate harmonically on a rigid slab, with imaginary modes and those under 50 cm⁻¹ raised to that, which understates the entropy of what is loosely bound.", "°C": [200, 300, 400], "forward": {"rev-vdW-DF2_zero_point_change_to_the_top_eV": -0.01, "rev-vdW-DF2_prefactor_over_the_top_at_300_°C_per_s": "3.8e+13", "log10_rate_constant_per_s": {"rev-vdW-DF2": [9.8, 10.5, 11.0], "r²SCAN+rVV10": [8.9, 9.8, 10.4], "optB88-vdW": [10.6, 11.2, 11.6], "RPBE": [12.8, 13.0, 13.1], "range": [3.9, 3.2, 2.7], "range_without_RPBE": [1.7, 1.4, 1.2]}}, "backward": {"rev-vdW-DF2_zero_point_change_to_the_top_eV": 0.0, "rev-vdW-DF2_prefactor_over_the_top_at_300_°C_per_s": "6.1e+10", "log10_rate_constant_per_s": {"rev-vdW-DF2": [-4.6, -1.9, -0.1], "r²SCAN+rVV10": [-5.5, -2.7, -0.7], "optB88-vdW": [-4.3, -1.7, 0.2], "RPBE": [-7.7, -4.5, -2.3], "range": [3.4, 2.8, 2.5], "range_without_RPBE": [1.2, 1.0, 0.9]}}}, "in_rev-vdW-DF2": {"apart": {"CH3C(O)2CHC(CH3)O*": "O to 1 Ru (×3); C to 1 Ru", "CH3C(O)O*": "O to 1 Ru (×2)", "CH3C(CH)O*": "C to 2 Ru; O to 1 Ru"}, "along_the_path": {"before": {"eV_against_the_top_on_the_structures_mesh": -0.19, "parting_C7–C9_Å": 1.58, "bonded": "O to 1 Ru (×3); C to 1 Ru"}, "top": {"eV_against_the_top_on_the_structures_mesh": 0.0, "parting_C7–C9_Å": 1.94, "bonded": "O to 1 Ru (×3); C to 1 Ru"}, "after": {"eV_against_the_top_on_the_structures_mesh": -1.49, "parting_C7–C9_Å": 3.88, "bonded": "O to 1 Ru (×3); C to 2 Ru"}}, "at_the_top": {"bonds_to_the_slab_Å": {"O6–Ru(s)": [2.07], "C7–Ru(s)": [2.09], "O14–Ru(s)": [2.0], "O15–Ru(s)": [2.0]}, "own_bonds_Å": {"C1–C5": 1.5, "C5–O6": 1.28, "C5–C7": 1.43, "C9–C10": 1.52, "C9–O14": 1.34, "C9–O15": 1.34}, "bader_charge_e": -1.2, "bader_charges_e": {"C1": 0.01, "C5": 0.73, "O6": -1.08, "C7": -0.24, "C9": 1.24, "C10": 0.04, "O14": -1.04, "O15": -1.04}, "work_function_eV": {"clean": 5.3, "with_it": 4.52}, "d_band_centre_of_the_bonded_atoms_when_clean_eV": -1.46, "largest_move_of_a_slab_atom_Å": 0.05, "wavenumbers_cm-1": "452i 64 97 120 127 142 189 209 224 243 260 307 331 351 498 551 554 583 610 644 833 892 916 951 970 994 1014 1092 1140 1181 1280 1335 1342 1375 1415 1424 1430 1434 2935 2957 2991 3001 3027 3058 3059", "structure_Å": "C1 0.00 0.00 4.05; H2 0.91 -0.15 4.65; H3 -0.88 -0.39 4.59; H4 -0.15 1.09 3.93; C5 0.10 -0.61 2.68; O6 -1.02 -0.78 2.08; C7 1.35 -1.01 2.11; H8 2.22 -0.65 2.68; C9 1.49 -2.90 2.54; C10 1.50 -3.02 4.06; H11 0.53 -2.72 4.48; H12 1.68 -4.08 4.31; H13 2.30 -2.42 4.49; O14 0.39 -3.44 1.99; O15 2.68 -3.21 2.02; Ru(s) -1.19 -0.96 0.03; Ru(s) 1.52 -0.96 0.03; Ru(s) 0.17 -3.34 0.01; Ru(s) 2.88 -3.31 0.03"}}, "run_times": ["a search for a fragment's poses with the learned potential PET-MAD (79 atoms): 256 s on 16 vCPUs (AMD EPYC).", "a search for a step's saddles with the learned potential PET-MAD (79 atoms): 836 s on 16 vCPUs (AMD EPYC).", "rev-vdW-DF2 search for a saddle and its ends in our DFT code, with the learned potential PET-MAD choosing the steps, 2 runs (79 atoms): 374 to 426 s each on 16 vCPUs (AMD EPYC).", "rev-vdW-DF2 relaxation of a slab in our DFT code (64 atoms): 29 s on 16 vCPUs (AMD EPYC).", "rev-vdW-DF2 single point on a slab in our DFT code, with a search for lower electronic states, 3 runs (64 to 79 atoms): 18 to 319 s each on 16 vCPUs (AMD EPYC).", "r²SCAN+rVV10 single point on a slab in our DFT code, with a search for lower electronic states, 2 runs (64 to 79 atoms): 115 to 162 s each on 16 vCPUs (AMD EPYC).", "optB88-vdW single point on a slab in our DFT code, with a search for lower electronic states, 2 runs (64 to 79 atoms): 35 to 43 s each on 16 vCPUs (AMD EPYC).", "RPBE single point on a slab in our DFT code, with a search for lower electronic states, 2 runs (64 to 79 atoms): 31 to 38 s each on 16 vCPUs (AMD EPYC).", "searches for saddles and their ends with a learned potential, and not DFT (79 atoms): 21 s on one shared H100.", "rev-vdW-DF2 force constants of an adsorbate by finite differences in our DFT code, 3 runs (79 atoms): 360 to 430 s each on 16 vCPUs (AMD EPYC)."]}